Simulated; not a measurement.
{"formula": "Fe3ZnSb8", "space_group": "P2/m", "property": "Bader charges", "method": {"name": "r²SCAN, with Bader's analysis of the density", "program": "our DFT code", "known_error": "In our tests on over 100 crystals, our DFT code's and VASP's mean charges of an element differed by 0.01 e in the median, and by about 0.3 e at most, in perchlorates, where our DFT code's match a calculation with all the electrons."}, "notes": ["Sites are numbered by element in the order of the structure's list, and are given only where an element's atoms differ by 0.05 e or more.", "A Bader charge is not an oxidation state: in a salt it's usually smaller, and in an alloy it also counts how the atoms share the space.", "Our own script averages the atoms' charges, and gives any maximum of the density on a bond between two like atoms of a non-metal or metalloid to those atoms.", "Electrons between the atoms, as in an electride, count as an atom's unless the density has a maximum there.", "The values leave out spin–orbit coupling.", "The remaining notes are on the crystal's structure and ground state.", "r²SCAN puts the magnetic metals Cr, Fe and Co too low in energy beside many of their compounds, so one that has been made can seem unstable, most of all where that element is among its competing phases.", "r²SCAN can give a metal moments that are too large, or that the real one lacks, and can choose the wrong order."], "values": {"mean_charges_e": {"Fe": 0.09, "Zn": 0.27, "Sb": -0.07}, "charges_of_unlike_sites_e": {"Fe1": 0.17, "Fe2": 0.05, "Sb1": -0.05, "Sb2": -0.06, "Sb3": -0.06, "Sb4": -0.1}, "mean_basin_volumes_Å3": {"Fe": 13.3, "Zn": 15.2, "Sb": 26.0}}, "structure": {"cell": {"a": 5.786, "b": 3.441, "c": 13.227, "beta": 90.33}, "sites": [["Fe", "1a", 0, 0, 0], ["Fe", "2n", 0.4904, 0.5, 0.7547], ["Zn", "1c", 0, 0, 0.5], ["Sb", "2m", 0.1946, 0, 0.6918], ["Sb", "2m", 0.2079, 0, 0.1776], ["Sb", "2n", 0.3018, 0.5, 0.9302], ["Sb", "2n", 0.3335, 0.5, 0.4208]], "relaxed_in": "r²SCAN", "starting_structure": "a calculated one, made by putting other elements into a structure from the Materials Project or the Crystallography Open Database and relaxing it with the learned potential PET-OMat"}, "ground_state": {"method": "r²SCAN", "program": "our DFT code", "energy_above_hull_meV_per_atom": 114, "magnetic_order": "ferrimagnetic"}, "notes_on_the_results": {"notes": ["The remaining notes are on the crystal's structure and ground state.", "Spin–orbit coupling takes the ground state's density of states at the Fermi level from 0.33 to 0.26 per eV per atom."]}, "run_times": {"this_property": ["Our DFT code, r²SCAN single point with Bader charges (12 atoms, 336 k-points, spin-polarised): 1.9 min on 16 vCPUs (AMD EPYC)."]}}